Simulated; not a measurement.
{"formula": "Ba2SmInTe5", "space_group": "Cmc2_1", "property": "band gap", "method": {"name": "HSE06, without phonons or spin–orbit coupling, but for the values that name the coupling", "program": "our DFT code", "known_error": "In our tests on six semiconductors with 4f electrons in the core, HSE06's gap was narrower than the measured one, mostly an edge of absorption, by 0.35 eV on average and by up to 0.6."}, "notes": ["Real 4f levels can lie within the gap, and absorb light below it.", "The remaining notes are on the crystal's structure and ground state.", "Sm is calculated as trivalent, with its 4f electrons held in the core, so their moment and levels are left out. Its PAW file is pslibrary's, regenerated with an added f projector that was set by agreement with VASP.", "Sm's empty 4f level may really lie below the conduction band, and narrow the gap.", "The ground state's values with spin–orbit coupling are our DFT code's without it, plus the changes that VASP finds in r²SCAN, since our DFT code can't add it with our PAW files that hold 4f electrons in the core."], "caution": "The crystal's structure or ground state is in some doubt; see the notes after the results.", "structure": {"cell": {"a": 4.571, "b": 20.313, "c": 14.19}, "sites": [["Ba", "4a", 0, 0.1186, 0], ["Ba", "4a", 0, 0.1292, 0.3657], ["Sm", "4a", 0, 0.2091, 0.6646], ["In", "4a", 0, 0.4437, 0.2482], ["Te", "4a", 0, 0.0474, 0.6315], ["Te", "4a", 0, 0.2923, 0.018], ["Te", "4a", 0, 0.3107, 0.3204], ["Te", "4a", 0, 0.358, 0.6808], ["Te", "4a", 0, 0.4959, 0.9205]], "relaxed_in": "r²SCAN+rVV10", "starting_structure": "a measured one from the Crystallography Open Database"}, "values": {"band_gap_eV": 1.35, "gap_type": "direct", "valence_top_at": "Γ", "conduction_bottom_at": "Γ", "least_direct_gap_eV": 1.35, "band_gap_with_spin_orbit_eV": 1.13, "least_direct_gap_with_spin_orbit_eV": 1.13}, "ground_state": {"method": "r²SCAN+rVV10", "program": "our DFT code", "energy_above_hull_meV_per_atom": 0, "band_gap_eV": 1.01, "band_gap_with_spin_orbit_eV": 0.79, "magnetic_order_without_4f_moments": "none"}, "notes_on_the_results": {"notes": ["The gap with spin–orbit coupling is HSE06's, less the 0.22 eV that the coupling takes from the gap in VASP's r²SCAN on this structure. That is only an estimate, and may be too wide, since VASP's band edges weren't searched for. The least direct gap with it is estimated in the same way. The coupling can't be added in our DFT code, since our PAW files with 4f electrons in the core are only scalar-relativistic.", "The remaining notes are on the crystal's structure and ground state.", "The ground state's band edges weren't searched for again with spin–orbit coupling, so its gap with that may be too wide."]}, "run_times": {"this_property": ["Our DFT code, HSE06 single point with band energies (18 atoms, 24 k-points, bands at 2 k-points): 3.4 min on 32 vCPUs (AMD EPYC)."]}}